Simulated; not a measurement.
{"formula": "Co8IrS8", "space_group": "Fm-3m", "property": "optical response and colour of a metal", "method": {"name": "r²SCAN", "program": "dft", "known_error": "In our tests on 21 metals, its reflectance near 633 nm missed the measured one by 4 percentage points in the median, but by 19 to 28 in copper, TiN and AuAl₂, and in an earlier test by 38 in VN."}, "notes": ["The spectrum is that of independent particles, without local fields or spin–orbit coupling. The free electrons' damping isn't calculated, but taken as 0.1 eV. The transitions between bands are smeared by 0.1 eV, and their lifetimes, which would smooth peaks and dips, are left out.", "A reflectance is a flat surface's at normal incidence, and the colour is that of its mirror reflection in daylight. They and ε are means over polarisations. The film is free-standing and has that mean ε, and the sunlight is AM1.5G. The sphere is far smaller than the wavelength, and a value for a range is a mean over photon energy.", "These are the figures of the magnetic order that is given, and can change much with that order. The plasma energy and colour can be far off if the moments are false. Its magnetic order, with its orbitals, has less symmetry than the structure, and so adds to any difference between polarisations. Domains, or warmth, would average that part out.", "The lowest plasmon is taken as the first energy at which ε₁ rises through zero with an ε₂ under 2, or under 5 if that zero is sharp. The strongest peak of energy loss can lie far higher."], "caution": "The crystal's structure or ground state is in some doubt; see the notes after the results.", "values": {"unscreened_plasma_energy_of_free_electrons_eV": 2.0, "lowest_plasmon_eV": 4.9, "interband_onset_eV": null, "width_of_clear_window_above_plasmon_eV": 0.0, "reflectance_percent": {"450 nm": 56, "550 nm": 58, "633 nm": 55, "650 nm": 54}, "permittivity_at_633_nm": {"ε1": 9.3, "ε2": 27}, "interband_ε2": {"0.5 eV": 52, "0.75 eV": 37, "1 eV": 30, "1.25 eV": 21, "1.5 eV": 20, "2 eV": 28, "3 eV": 11, "5 eV": 2.1}, "colour_CIELAB": {"L*": 80, "a*": -3, "b*": 2, "C*": 4}, "sunlight_absorbed_by_an_opaque_piece_percent": 46, "daylight_through_a_10_nm_film_percent": 18, "width_of_hyperbolic_range_eV": null, "absorption_of_a_small_sphere_in_water_um2_per_um3": {"400 to 700 nm": 15, "700 to 1350 nm": 4.6}, "mean_interband_ε2_from_800_to_2500_nm": 30}, "structure": {"cell": {"a": 9.816}, "sites": [["Co", "32f", 0.3741, 0.3741, 0.3741], ["Ir", "4a", 0, 0, 0], ["S", "8c", 0.25, 0.25, 0.25], ["S", "24e", 0.2429, 0, 0]], "relaxed_in": "r²SCAN", "starting_structure": "a guess, made by putting other elements into another crystal's structure, and relaxing or resizing it with learned potentials"}, "ground_state": {"method": "r²SCAN", "program": "dft", "energy_above_hull_meV_per_atom": 29, "magnetic_order": "antiferromagnetic", "kind_of_order_is_decided_in_this_method": false}, "notes_on_the_results": {"notes": ["The mean ε₁ first rises through zero at 0.23 eV, but with an ε₂ of 35 that is too damped to count as a plasmon. The lowest zero that is sharp, or has little loss, is the plasmon at 4.90 eV.", "Up to 8 eV, the mean ε₂ of the transitions between bands has local peaks of 51 at 0.5 eV, 28 at 2.0 eV and 7.0 at 6.0 eV. It is already over 1 at 0.3 eV, the lowest energy that is looked at, so no onset is given. It is over 1 at the plasmon, so no clear window, in which it would stay under 1, opens there.", "Between 0.5 and 5 eV, a small sphere of it in water absorbs with its most prominent peak at 4.61 eV, where its cross-section for each volume is 123 μm² per μm³ and ε is −2.1 + 3.4i. The sphere's plasmon needs ε₁ near −3.5 and a small ε₂.", "The order of its spins splits polarisations that the structure makes alike, so its contrast between polarisations and any hyperbolic range may owe something to that order, and aren't given as values.", "The remaining notes are on the crystal's structure and ground state.", "The magnetic order is undecided, since the lowest states are too close to rank with confidence. DFT often gives a metal weak moments that the real one lacks, so this one's may not be real."]}, "run_times": {"this_property": ["r²SCAN single point with independent-particle optics (17 atoms, 7×7×7 k-mesh, 221 bands, k·p interpolation between the k-points, spin-polarised): 2.1 min on 16 vCPUs (AMD EPYC)."]}}